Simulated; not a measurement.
{"formula": "InAlN2", "space_group": "I-42d", "property": "point defect", "of": {"defect": "Si on Al's site"}, "method": {"name": "DD-RSH-CAM supercell at one k-point, with the atoms held where r²SCAN left them after a search in PBEsol, and corrected for its size", "program": "VASP 6.6.1, with our DFT code for the band gap and the permittivities, and pydefect 0.10.1 for the correction", "known_error": "Seventeen donors' levels were 0.19 eV from measured ones on average, but the six deeper than 0.1 eV were 0.4 off and the worst 1.7."}, "notes": ["Charges from +1 to −1 were calculated, in a supercell of 80 atoms whose images lie 10.3 Å apart. There, at one mean-value k-point, away from Γ, VASP relaxed six defect structures with PBEsol, and then, with r²SCAN, the best at each charge that the defect held. A relaxation stops, often at its first step in the second functional, once it is predicted to gain under 4 meV more in the first or 8 meV in the second, and that gain is counted. One that runs out of steps may have up to 50 meV left. The size correction (after Kumagai and Oba) uses a static permittivity of 10.1 to 10.4 by axis.", "Only the nearest neighbours are listed, so longer bonds may be left out.", "A shallow level's depth isn't the hybrid's own, since the model takes its mass and permittivity from the study in r²SCAN.", "The remaining notes are on the crystal's structure and ground state.", "The gap in r²SCAN is typically 20 to 30% too narrow, by our tests."], "caution": "Some of these results are doubtful; see the notes after them.", "structure": {"cell": {"a": 4.707, "c": 9.184}, "sites": [["In", "4a", 0, 0, 0], ["Al", "4b", 0, 0, 0.5], ["N", "8d", 0.2985, 0.25, 0.125]], "relaxed_in": "r²SCAN", "starting_structure": "a calculated one from the Alexandria database"}, "values": {"host_band_gap_eV": 2.9, "stable_charges": [1, 0], "transition_levels": [{"charges": "+1/0", "above_valence_band_eV": 2.88, "below_conduction_band_eV": 0.03, "kind": "shallow donor"}]}, "ground_state": {"method": "r²SCAN", "program": "our DFT code", "energy_above_hull_meV_per_atom": 35, "magnetic_order": "none"}, "notes_on_the_results": {"notes": ["VASP then ran DD-RSH-CAM on two of the defect's structures and on the perfect cell, with the atoms held. Those are the states that were stable in r²SCAN or might become so, and the hybrid hasn't tested any other charge. The valence-band top is the perfect cell's highest level, moved by r²SCAN's step from its k-point to the true top, and the gap of 2.9 eV is DD-RSH-CAM's by our DFT code. DD-RSH-CAM's share of exact exchange falls from 100% at short range to 18% at long range, which is the inverse of the crystal's electronic permittivity, and is half way between at 0.3 Å.", "As the Fermi level rises through the gap, the defect's charge goes from +1 to 0. (+1/0) is shallow: no deeper state of its electron was found, and a hydrogen-like model with a calculated band mass of 0.21 free-electron masses binds it by roughly 0.028 eV. No negative state was found to be stable in the gap.", "Counting from the valence-band top, the study from r²SCAN's energies, in HSE06's gap of 2.5 eV, has (+1/0) shallow, about 0.028 eV from the conduction-band bottom by a hydrogen-like model.", "At a charge of +1, it has 4 N at 1.78 Å, where Al had 4 N at 1.90 Å.", "In DD-RSH-CAM some of the charge is in a band at a charge of 0, so that state is left out.", "At a charge of −1 the extra electrons spread widely from each of the search's usual starting structures that settled in PBEsol, whose conduction band lies too low. So two distorted starting structures were relaxed again at a k-point where that band lies 0.96 eV higher. None gave a settled structure with those electrons localised in the gap. A DX centre isn't ruled out.", "These further numbers aren't settled. A state at a charge of 0 isn't counted, since some of the charge is in a band. If it is counted, then by DD-RSH-CAM's own states, at +1 and 0, (+1/0) lies 0.32 eV inside the conduction band. The energy of so spread an electron depends on the cell. At its one k-point, the perfect crystal's lowest empty level lies 0.88 eV above the conduction-band bottom, and the electron gains up to 0.32 eV by exchange with itself.", "The remaining notes are on the crystal's structure and ground state.", "Another structure of this formula, one from the Materials Project in space group Pna2_1, lies 22 meV per atom below the crystal."]}, "run_times": {"this_property": ["Our DFT code, r²SCAN DFPT permittivity and Born charges with their ground state (8 atoms, 128 k-points, further k-points of its own for the field's response): 26 s on 4 vCPUs (AMD EPYC).", "Our DFT code, RPA@r²SCAN dielectric matrix at one q-point with its ground state (8 atoms, 9 k-points, 913 empty bands, 150 eV screening cutoff): 19 s on 16 vCPUs (AMD EPYC).", "Our DFT code, DD-RSH-CAM single point (8 atoms, 5×5×5 k-mesh): 19 s on 16 vCPUs (AMD EPYC).", "Our DFT code, r²SCAN single point (8 atoms, 5×5×5 k-mesh): 5 s on 4 vCPUs (AMD EPYC).", "Our DFT code, HSE06 single point (8 atoms, 5×5×5 k-mesh): 16 s on 16 vCPUs (AMD EPYC).", "Our DFT code, r²SCAN single point with band energies (8 atoms, 6×6×6 k-mesh, bands at 4 k-points): 7 s on 4 vCPUs (AMD EPYC).", "Our DFT code, r²SCAN DFPT Γ-point phonons, permittivity and Born charges with their ground state (8 atoms, 128 k-points, further k-points of its own for the field's response): 21 s on 16 vCPUs (AMD EPYC).", "pydefect, finite-size charge corrections, 6 runs: 2 s each on 4 vCPUs (AMD EPYC), summing to 12 s.", "Its runs, timed or not, include those on the perfect crystal, and the semilocal search for the defect's structures."]}}